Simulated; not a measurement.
{"formula": "TiTeSe4", "space_group": "P2/m", "property": "Bader charges", "method": {"name": "r²SCAN+rVV10, with Bader's analysis of the density", "program": "our DFT code", "known_error": "In our tests on over 100 crystals, our DFT code's and VASP's mean charges of an element differed by 0.01 e in the median, and by about 0.3 e at most, in perchlorates, where our DFT code's match a calculation with all the electrons."}, "notes": ["Sites are numbered by element in the order of the structure's list, and are given only where an element's atoms differ by 0.05 e or more.", "A Bader charge is not an oxidation state: in a salt it's usually smaller, and in an alloy it also counts how the atoms share the space.", "Our own script averages the atoms' charges, and gives any maximum of the density on a bond between two like atoms of a non-metal or metalloid to those atoms.", "The values leave out spin–orbit coupling."], "caution": "The crystal's structure or ground state is in some doubt; see the notes after the results.", "values": {"mean_charges_e": {"Ti": 1.73, "Te": 0.93, "Se": -0.67}, "charges_of_unlike_sites_e": {"Se1": -0.58, "Se2": -0.75}, "mean_basin_volumes_Å3": {"Ti": 9.9, "Te": 21.1, "Se": 30.0}}, "structure": {"cell": {"a": 6.051, "b": 3.739, "c": 6.671, "beta": 91.21}, "sites": [["Ti", "1a", 0, 0, 0], ["Te", "1f", 0, 0.5, 0.5], ["Se", "2m", 0.2588, 0, 0.3105], ["Se", "2n", 0.246, 0.5, 0.8522]], "relaxed_in": "r²SCAN+rVV10", "starting_structure": "a calculated one from the Alexandria database"}, "ground_state": {"method": "r²SCAN+rVV10", "program": "our DFT code", "energy_above_hull_meV_per_atom": 27, "magnetic_order": "none"}, "notes_on_the_results": {"notes": ["The remaining notes are on the crystal's structure and ground state.", "In r²SCAN+rVV10, a gap as narrow as this crystal's is often half the real one, or less."]}, "run_times": {"this_property": ["Our DFT code, r²SCAN+rVV10 single point with Bader charges (6 atoms, 240 k-points): 22 s on 4 vCPUs (AMD EPYC)."]}}